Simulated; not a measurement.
{"property": "adsorption energy", "adsorbate": "H2S", "adsorbate_name": "hydrogen sulfide", "adsorbate_formula": "H2S", "surface": "a free sheet of graphene", "series": ["Adsorption of the hydrides of Si, P, S and Cl on a free sheet of graphene, changing the element", "Adsorption of H2S on layered materials, changing the material"], "definition": "The energy of the slab with one adsorbate, less those of the relaxed clean slab and the free adsorbate, so that a negative one means binding. It has no zero-point, thermal or spin–orbit term.", "method": "Plane-wave PAW DFT, with a dipole correction and Gaussian smearing of 0.2 eV, extrapolated to none. r²SCAN+rVV10 relaxed the slabs at a cutoff of 570 eV with a shifted 3×3 mesh. rev-vdW-DF2 and RPBE-D3 are self-consistent single points on those structures, at 510 eV. D3 is the dftd3 library's, with zero damping for RPBE. The free adsorbate is in a box, at Γ with 0.01 eV of smearing. The DFT code's cutoffs are the middle of a smooth edge, and its single points have its search for lower electronic states. The slab's runs have no spin.", "slab": "The sheet has the bulk crystal's lattice, and one atom is held so that it can't drift. Its cell has 50 C, and one adsorbate on one side, which is 0.77 per nm².", "search": "The learned potential PET-MAD with D3 and another learned potential proposed poses from 208 starts and 24 further moves. DFT took a few steps in 10 trials, and went on to relax 4. The search was for the whole molecule, and didn't look for its reactions, whose products may lie much lower. Starts were put in contact, so a barrier may lie between the gas and a structure here.", "known_errors": "Against 9 measured energies of hydrocarbons, N₂ and CO on graphite or graphene, r²SCAN+rVV10 passed our check. It missed them by 0.01 eV on average (3% of their mean), and changes between like cases by 0.02 eV (7%). The other methods' errors in the energies were 6% in rev-vdW-DF2 and 6% in RPBE-D3. None of those adsorbates had S, so this case counts as unchecked. In 76 adsorptions of molecules on silicon and, less often, its oxide and nitride, mostly weak ones, the mean differences from our values corrected to CCSD(T) were 8% (0.05 eV) for r²SCAN+rVV10, 10% for rev-vdW-DF2, 12% for ωB97M-V, 15% for RPBE-D3 and 17% for HSE06-D3. In 70 random cases, two searches that were at least as thorough as this one differed by over 0.05 eV in five (by up to 1.2 eV, or about 50%), and in a sixth only one of them found a minimum with the molecule whole. So a lower structure is missed in a few per cent or more. In 25 cases, 1.3 to 2 times the area moved the energy by 0.02 eV on average (1%), and 0.19 at most. In 27 cases on nine crystalline faces, a slab half as thick again moved it by 0.01 eV on average (1%) and 0.08 at most, but on rutile TiO₂(110) the thickness moved it by up to 0.3 eV (12%).", "adsorption_energy_eV": {"r²SCAN+rVV10": -0.17, "rev-vdW-DF2": -0.17, "RPBE-D3": -0.18}, "agreement": "The 3 functionals agree on the sign. They span 0.01 eV, or 6% of r²SCAN+rVV10's value.", "in_r²SCAN+rVV10": {"geometry": {"about": "A bond here is a distance within 0.4 Å of the sum of two covalent radii, or 0.3 Å with H.", "binding": "No atom of it is within bonding distance of the surface, and it has no ordinary hydrogen bond.", "pair_that_comes_nearest_to_a_bond_ang": {"adsorbate S to surface C": 3.33}, "height_of_its_lowest_S_over_the_outermost_C_ang": 3.3, "its_most_changed_bonds_free_and_adsorbed_ang": {"S–H": [[1.341, 1.343], [1.341, 1.342]]}, "largest_move_in_the_slab_but_for_H_ang": {"C": 0.01}, "shortest_distance_to_its_periodic_images_ang": 11.21}, "parts_of_the_energy_eV": {"straining_the_slab": 0.0, "straining_the_adsorbate": 0.0, "joining_the_two_in_those_shapes": -0.17}, "rVV10's_term_within_the_whole_eV": -0.1, "bader_charges_e": {"net_on_the_adsorbate's_atoms": 0.0}, "dipole_of_the_free_adsorbate_debye": 1.01, "work_function_clean_and_covered_eV": [4.27, 4.19], "vibrations": {"about": "Harmonic and unscaled. The slab is fixed. Modes against the surface are rough, and those under 100 cm⁻¹ aren't listed.", "free_per_cm": [2717, 2702, 1202], "adsorbed_per_cm": [2701, 2686, 1200, 167, 151], "change_of_zero_point_energy_on_adsorption_eV": 0.03}, "structure": {"about": "In Å, from the slab's nearest atom, with z along the outward normal.", "cell_ang": [[12.274, 0.0, 0.0], [-6.137, 10.629, 0.0], [0.0, 0.0, 17.0]], "adsorbate": ["S -2.29 1.19 3.30", "H -1.20 0.65 2.74", "H -1.83 0.94 4.54"], "nearest_atoms_of_the_slab": ["C 0.00 0.00 0.00", "C -1.23 -0.71 0.00", "C 0.00 1.42 0.00", "C -2.46 0.00 -0.01", "C -1.23 2.13 -0.01", "C -2.46 1.42 -0.02", "C -3.68 2.13 -0.01", "C -1.23 -2.13 0.00", "C 1.23 -0.71 0.01", "C -3.68 -0.71 0.00"]}}, "orbital_levels_from_the_vacuum_eV": {"about": "An empty level within 1.2 eV of the vacuum is left out.", "r²SCAN+rVV10": {"free_adsorbate": {"highest_filled": -6.54}}}, "runs_below": "They are those on the slab with its adsorbate, and any that ran out of memory. The references' had like inputs, and are left out with their warnings. The first steps were stopped after six on purpose, which the DFT code can call a failure.", "run_times": ["relaxations with a learned potential, and not DFT (53 atoms): 11 s on one shared H100.", "search for poses with the learned potential PET-MAD-S 1.6.0 and D3 (53 atoms): 528 s on 16 vCPUs (AMD EPYC).", "r²SCAN+rVV10 first steps from several poses in the DFT code, 3 runs (53 atoms): 207 to 350 s each on 8 vCPUs (AMD EPYC).", "r²SCAN+rVV10 relaxation, 3 runs (53 atoms): 27 to 40 s each on 8 vCPUs (AMD EPYC).", "r²SCAN+rVV10 forces at displaced structures, for vibrations, in the DFT code (53 atoms): 470 s on 8 vCPUs (AMD EPYC).", "r²SCAN+rVV10 single point, 4 runs (53 atoms): 30 to 81 s each on 8 vCPUs (AMD EPYC).", "rev-vdW-DF2 and RPBE single points (53 atoms): 30 s on 8 vCPUs (AMD EPYC)."]}